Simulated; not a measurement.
{"subject": "Diffusion of one Ta adatom at an A step (with a square microfacet) of Cu(111)", "series": ["Adatoms at an A step (with a square microfacet) of Cu(111), in which the adatom changes", "Ta adatoms at an A step (with a square microfacet) of metals' close-packed faces, in which the substrate's metal changes"], "substrate": "The cell has Cu₈₀ and one adatom, in 10.07 × 10.38 Å at 90°, and is 23.7 Å high. It was cut from the fcc crystal (a = 3.561 Å in r²SCAN+rVV10), with close-packed rows along x, and its lowest 40 atoms are held. The slab is the vicinal (3 2 2) face, whose straight steps have no kinks and lie only four or five rows apart. The clean slab was relaxed in each semilocal method, also from one random shake, which found nothing lower by over 0.02 eV. No other reconstruction was tried, whatever the real face does.", "method": {"r²SCAN+rVV10": "Plane-wave PAW in the DFT code, with a cutoff of 450 eV (the middle of a smooth one), 3 × 3 k-points centred on Γ, Gaussian smearing of 0.15 eV extrapolated to zero, and a dipole correction. Spin is collinear, with a free moment. Each site and saddle is converged to 0.03 eV/Å on DFT's own forces, and each saddle's DFT curvature along its path is negative or nearly zero, unless a doubt says otherwise. Forces had an SCF tolerance of 1e-6 eV an atom, which is looser than the default. Each energy had the default, and the program's search for lower electronic states.", "PBEsol": "Converged in the same way at its own lattice constant (+0.1%), with a cutoff of 420 eV. r²SCAN+rVV10's points didn't give its barriers, so it had a search of its own, from those paths.", "RPBE": "Converged in the same way at its own lattice constant (+3.2%), with a cutoff of 420 eV. r²SCAN+rVV10's points didn't give its barriers, so it had a search of its own, from those paths.", "search": "The learned potential PET-MAD-S v1.6.0 and then PET-OMat-S v1.0.0, corrected to this case's 45 r²SCAN+rVV10 points, proposed the structures. From 17 unlike places it found 6 sites and traced 4 paths between sites, and 2 exchanges with one surface atom, of which DFT followed the lowest if it came within about 0.6 eV of the hops. Every energy here is DFT's, but which sites a saddle joins, and the stability of each point in other directions, rest on that corrected potential.", "left_out": "The energies have no zero-point or thermal part, and no spin–orbit coupling. The cell is neutral, and the surface has no defects but those named."}, "known_errors": ["Against 5 measured barriers along steps, r²SCAN+rVV10's median error is 35% (0.27 eV), and against 10 measured Ehrlich–Schwoebel barriers it is 0.15 eV (120% of their mean size), with 0.68 eV the worst. PBEsol's are 39% and 136%, and RPBE's 30% and 98%. Always guessing the median measured value would err by 18% and 0.05 eV (44%), so both miss our marks. It was noticed afterwards that one measured descent probably counts from a trap at the step's brink. Counted so, r²SCAN+rVV10's median error falls to 0.10 eV (85%), which still misses. Real steps have kinks, at which descent can be easier. On flat faces, mostly of metals, r²SCAN+rVV10's barriers have a median error of 26% against 87 measurements, which misses our mark of 20%.", "Against 26 measured adsorption energies of metal atoms, nearly all on metals, r²SCAN+rVV10's median error is 26% (0.53 eV; always guessing the measured median gives 15%), and it binds too strongly in 21. That misses our mark of 10%.", "A harder search from other starts, begun on another potential, was made for 7 random cases of this sort (1 slower one had not ended, and may do worse). It changed none of 27 barriers by over 0.03 eV, and 1 more had a value in only one of the searches. Rearranged structures are only met by chance, and it met one over 0.1 eV below the usual search's lowest in none of those cases.", "In 4 random cases at steps, one more layer with a finer k-mesh and more vacuum changed barriers by a mean of 0.02 eV (4% of their mean size) and at most 0.05 eV, and adsorption energies by a mean of 0.01 eV (1% or less of their mean size) and at most 0.01 eV. It changed one case's Ehrlich–Schwoebel barriers by more, from +0.09 to -0.06 eV by a hop, and from -0.07 to -0.16 by exchange. Wider terraces weren't tried. "], "meanings": "An adsorption energy is from the clean slab and the free atom, and is negative where the atom binds. The terrace's hop runs along the step, between the first and second rows behind the edge's own. A barrier for descending counts from the lowest site at the brink, or from the terrace's if the brink has none. An Ehrlich–Schwoebel barrier is the descent's saddle less that of the terrace's hop. In an exchange the adatom takes the place of an atom of the edge, and pushes it out to the step's foot. Exchange on the terrace and along the foot isn't covered, though on some (100) faces it is the terrace's easier move.", "doubts": ["Some of these results are doubtful; see the notes after them."], "energies_eV": {"barrier for hopping on the terrace": {"r²SCAN+rVV10": 0.079, "PBEsol": 0.086, "RPBE": 0.071}, "barrier for hopping along the step's foot": {"r²SCAN+rVV10": 0.308, "PBEsol": 0.342, "RPBE": 0.327}, "barrier for descending by a hop": {"r²SCAN+rVV10": 1.077, "PBEsol": 1.217, "RPBE": 1.011}, "Ehrlich–Schwoebel barrier, by a hop": {"r²SCAN+rVV10": 1.044, "RPBE": 0.933}, "barrier for descending by exchange": {"r²SCAN+rVV10": 0.037, "PBEsol": 0.004, "RPBE": 0.005}, "Ehrlich–Schwoebel barrier, by exchange": {"r²SCAN+rVV10": 0.004, "RPBE": -0.073}, "adsorption energy at the step's foot": {"r²SCAN+rVV10": -5.446, "PBEsol": -6.12, "RPBE": -4.553}, "adsorption energy in the rearranged structure": {"r²SCAN+rVV10": -6.241}}, "agreement_between_methods": ["The barrier for hopping along the step's foot spans 0.034 eV among these 3 methods, or 10% of their mean size.", "The adsorption energy at the step's foot spans 1.567 eV among these 3 methods, or 29% of their mean size.", "Of descent by a hop and descent by exchange, descent by exchange is lower in r²SCAN+rVV10, PBEsol and RPBE."], "rates_per_second": {"about": "At 25, 100, 250 and 400 °C, for crossing one copy of that saddle from the site that its barrier counts from, by transition-state theory with no tunnelling or recrossing. Every method takes r²SCAN+rVV10's prefactors, which treat the adatom alone, on a held slab, as a quantum harmonic oscillator. The prefactors haven't been checked against measurements, and an error of 0.1 eV in a barrier changes a rate 49-fold at 25 °C and 5.6-fold at 400 °C.", "hopping on the terrace": {"prefactor": "1.6e12, 1.6e12, 1.6e12, 1.6e12 (from vibrations of 1.4, 2.6 and 4.2 THz at the site, and 2.3 and 4.1 THz across the saddle)", "note": "The barrier is under 3 kT from 25 °C in RPBE, and from 100 °C in r²SCAN+rVV10 and PBEsol. The motion is then no longer by separate hops, and the rate is only a scale.", "r²SCAN+rVV10": "7.5e10, 1.4e11, 2.8e11, 4.1e11", "PBEsol": "5.7e10, 1.1e11, 2.4e11, 3.6e11", "RPBE": "1.0e11, 1.8e11, 3.3e11, 4.7e11", "fastest_over_slowest": "1.8, 1.6, 1.4, 1.3"}, "hopping along the step's foot": {"prefactor": "2.2e12, 2.2e12, 2.2e12, 2.2e12 (from vibrations of 2.3, 3.1 and 3.7 THz at the site, and 3.0 and 4.0 THz across the saddle)", "r²SCAN+rVV10": "1.4e7, 1.5e8, 2.4e9, 1.1e10", "PBEsol": "3.7e6, 5.3e7, 1.1e9, 6.0e9", "RPBE": "6.5e6, 8.4e7, 1.6e9, 7.8e9", "fastest_over_slowest": "3.8, 2.9, 2.1, 1.8"}, "descending by a hop": {"prefactor": "2.4e12, 2.4e12, 2.4e12, 2.4e12 (from vibrations of 1.7, 2.7 and 4.0 THz at the site, and 2.2 and 3.5 THz across the saddle)", "r²SCAN+rVV10": "1.5e-6, 6.8e-3, 1.0e2, 2.0e4", "PBEsol": "6.4e-9, 8.7e-5, 4.5e0, 1.8e3", "RPBE": "1.9e-5, 5.3e-2, 4.3e2, 6.4e4", "fastest_over_slowest": "3.0e3, 6.1e2, 96, 35"}, "descending by exchange": {"prefactor": "1.6e12, 1.6e12, 1.6e12, 1.6e12 (assumed to be that for hopping on the terrace, so these rates may be tenfold off or more)", "note": "The barrier is under 3 kT from 25 °C in r²SCAN+rVV10, PBEsol and RPBE. The motion is then no longer by separate hops, and the rate is only a scale.", "r²SCAN+rVV10": "3.8e11, 5.1e11, 7.1e11, 8.5e11", "PBEsol": "1.4e12, 1.4e12, 1.5e12, 1.5e12", "RPBE": "1.3e12, 1.4e12, 1.4e12, 1.5e12", "fastest_over_slowest": "3.6, 2.8, 2.1, 1.8"}}, "sites_and_saddles_in_r²SCAN+rVV10": {"terrace site": {"nearest_neighbours_A": "2 Cu at 2.37, 1 Cu at 2.62, 1 Cu at 2.67", "distance_beyond_the_edge's_row_A": -4.32, "height_over_the_edge's_row_A": 1.86, "most_displaced_atom_of_the_slab": "Cu, by 0.19 Å", "adatom's_Bader_charge_e": 0.69, "adatom's_Hirshfeld_moment_muB": 1.63, "cell's_moment_muB": 1.98, "change_in_the_work_function_eV": -0.69, "atoms_around_the_adatom_A": "Ta 0.00 0.00 0.00; Cu -1.40 -0.44 -1.86; Cu 1.40 -0.43 -1.86; Cu 0.00 1.68 -2.01; Cu 0.00 -2.39 -1.18; Cu -2.52 1.72 -2.13; Cu 2.53 1.72 -2.13; Cu -2.53 -2.51 -1.28; Cu 2.53 -2.51 -1.28; Cu 0.00 -0.11 -3.91"}, "saddle on the terrace": {"energy_over_the_terrace_site_eV": 0.079, "nearest_neighbours_A": "1 Cu at 2.37, 1 Cu at 2.43, 1 Cu at 2.45", "distance_beyond_the_edge's_row_A": -2.77, "height_over_the_edge's_row_A": 1.86, "most_displaced_atom_of_the_slab": "Cu, by 0.22 Å", "adatom's_Bader_charge_e": 0.67, "adatom's_Hirshfeld_moment_muB": 1.73, "cell's_moment_muB": 2.05, "change_in_the_work_function_eV": -0.73, "adatom's_rough_share_of_the_motion_along_the_path": 0.65, "atoms_around_the_adatom_A": "Ta 0.00 0.00 0.00; Cu -1.18 -1.10 -1.73; Cu 0.26 1.19 -2.10; Cu 1.56 -0.99 -1.61; Cu -2.23 1.10 -1.94; Cu 0.22 -2.98 -1.20; Cu 2.76 1.13 -2.02; Cu 0.23 -0.73 -3.77; Cu -3.58 -1.01 -1.61; Cu -2.32 -3.18 -1.27; Cu -1.02 3.25 -2.45"}, "site at the brink": {"energy_over_the_terrace_site_eV": 0.046, "nearest_neighbours_A": "1 Cu at 2.38, 1 Cu at 2.40, 1 Cu at 2.58, 1 Cu at 2.67", "distance_beyond_the_edge's_row_A": -1.03, "height_over_the_edge's_row_A": 1.8, "most_displaced_atom_of_the_slab": "Cu, by 0.36 Å", "adatom's_Bader_charge_e": 0.65, "adatom's_Hirshfeld_moment_muB": 1.69, "cell's_moment_muB": 2.19, "change_in_the_work_function_eV": -0.71, "atoms_around_the_adatom_A": "Ta 0.00 0.00 0.00; Cu 0.82 0.87 -2.05; Cu -0.64 -1.69 -1.58; Cu -1.71 0.69 -1.81; Cu 1.87 -1.27 -1.42; Cu -3.06 -1.35 -1.51; Cu -0.52 2.85 -2.30; Cu 3.27 0.75 -1.88; Cu 0.73 -1.17 -3.62"}, "saddle of the descent by a hop": {"energy_over_the_terrace_site_eV": 1.123, "nearest_neighbours_A": "2 Cu at 2.40", "distance_beyond_the_edge's_row_A": 0.95, "height_over_the_edge's_row_A": 1.72, "most_displaced_atom_of_the_slab": "Cu, by 0.08 Å", "adatom's_Bader_charge_e": 0.54, "adatom's_Hirshfeld_moment_muB": 2.54, "cell's_moment_muB": 2.83, "change_in_the_work_function_eV": -0.73, "adatom's_rough_share_of_the_motion_along_the_path": 0.93, "atoms_around_the_adatom_A": "Ta 0.00 0.00 0.00; Cu 1.33 0.59 -1.91; Cu -1.33 0.59 -1.91; Cu 0.00 2.66 -2.15; Cu 1.26 -1.36 -3.42; Cu -1.26 -1.36 -3.42; Cu 0.00 0.78 -3.96"}, "saddle of the descent by exchange": {"energy_over_the_terrace_site_eV": 0.083, "nearest_neighbours_A": "1 Cu at 2.39, 1 Cu at 2.42, 1 Cu at 2.49, 1 Cu at 2.73", "distance_beyond_the_edge's_row_A": -0.88, "height_over_the_edge's_row_A": 1.66, "most_displaced_atom_of_the_slab": "Cu, by 0.69 Å", "adatom's_Bader_charge_e": 0.7, "adatom's_Hirshfeld_moment_muB": 1.63, "cell's_moment_muB": 2.1, "change_in_the_work_function_eV": -0.6, "adatom's_rough_share_of_the_motion_along_the_path": 0.26, "atoms_around_the_adatom_A": "Ta 0.00 0.00 0.00; Cu -0.32 -1.87 -1.45; Cu 1.12 1.05 -1.87; Cu -1.43 0.97 -1.79; Cu 2.13 -1.10 -1.30; Cu -2.62 -1.10 -1.33; Cu -0.18 3.05 -2.21; Cu 1.05 -1.00 -3.49; Cu -1.43 -0.99 -3.51; Cu 3.59 0.90 -1.78; Cu -0.18 1.16 -3.95"}, "site at the step's foot": {"nearest_neighbours_A": "2 Cu at 2.47, 1 Cu at 2.50, 2 Cu at 2.55", "distance_beyond_the_edge's_row_A": 2.26, "height_over_the_edge's_row_A": 0.0, "most_displaced_atom_of_the_slab": "Cu, by 0.09 Å", "adatom's_Bader_charge_e": 0.81, "adatom's_Hirshfeld_moment_muB": 1.23, "cell's_moment_muB": 1.73, "change_in_the_work_function_eV": -0.32, "atoms_around_the_adatom_A": "Ta 0.00 0.00 0.00; Cu -1.32 0.27 -2.07; Cu 1.32 0.27 -2.07; Cu 0.00 -1.89 -1.63; Cu -1.27 2.17 -0.40; Cu 1.27 2.17 -0.40; Cu -2.50 -1.85 -1.57; Cu 0.00 2.41 -2.52; Cu 2.51 -1.85 -1.58"}, "saddle along the step's foot": {"energy_over_the_terrace_site_eV": -0.895, "nearest_neighbours_A": "1 Cu at 2.36, 1 Cu at 2.49, 2 Cu at 2.55", "distance_beyond_the_edge's_row_A": 2.51, "height_over_the_edge's_row_A": -0.08, "most_displaced_atom_of_the_slab": "Cu, by 0.30 Å", "adatom's_Bader_charge_e": 0.81, "adatom's_Hirshfeld_moment_muB": 1.25, "cell's_moment_muB": 1.52, "change_in_the_work_function_eV": -0.33, "adatom's_rough_share_of_the_motion_along_the_path": 0.8, "atoms_around_the_adatom_A": "Ta 0.00 0.00 0.00; Cu 0.00 0.60 -2.28; Cu 0.00 2.46 -0.41; Cu 1.26 -1.61 -1.53; Cu -1.26 -1.61 -1.53; Cu -2.47 0.51 -1.89; Cu 2.47 0.51 -1.89; Cu -2.46 2.41 -0.36; Cu 2.46 2.41 -0.36; Cu 0.00 -3.70 -1.15; Cu -1.28 2.70 -2.50; Cu 1.28 2.70 -2.50; Cu 0.00 -1.29 -3.79"}, "rearranged structure": {"energy_over_the_terrace_site_eV": -1.998, "nearest_neighbours_A": "2 Cu at 2.54, 3 Cu at 2.56, 2 Cu at 2.59, 1 Cu at 2.60", "distance_beyond_the_edge's_row_A": 0.16, "height_over_the_edge's_row_A": 0.09, "most_displaced_atom_of_the_slab": "Cu, by 2.67 Å, with its neighbours 1 Cu at 2.37, 2 Cu at 2.46, 1 Cu at 2.50, 1 Ta at 2.56 Å", "adatom's_Bader_charge_e": 1.03, "adatom's_Hirshfeld_moment_muB": 0.01, "change_in_the_work_function_eV": -0.04, "atoms_around_the_adatom_A": "Ta 0.00 0.00 0.00; Cu -1.23 0.33 -2.20; Cu 0.04 -1.85 -1.74; Cu 1.46 -2.08 0.30; Cu -2.55 0.18 -0.08; Cu 1.30 0.33 -2.18; Cu 1.29 2.20 -0.44; Cu 2.59 0.08 -0.03; Cu -1.23 2.24 -0.43; Cu -2.45 -1.78 -1.62; Cu 0.03 2.49 -2.59; Cu 2.63 -1.81 -1.75"}}, "clean_surface": {"work_function_eV": {"r²SCAN+rVV10": 4.75, "PBEsol": 4.77, "RPBE": 4.43}}, "free_atom": {"moment_muB": {"r²SCAN+rVV10": 3.0, "PBEsol": 3.0, "RPBE": 3.0}}, "notes_on_the_results": {"doubts": ["The search met a structure in which the atom has gone beneath the surface, or displaced or reacted with its atoms, and which is 0.80 eV lower in r²SCAN+rVV10, 0.85 eV lower in PBEsol and 0.90 eV lower in RPBE. So any barriers are those of a metastable adatom. In r²SCAN+rVV10 that structure is the exchange's end.", "The methods give the adatom unlike spins at its lowest site, with 1.2 μB in r²SCAN+rVV10, 0.0 μB in PBEsol and 0.9 μB in RPBE."]}, "run_times": ["r²SCAN+rVV10 relaxation of a bulk metal in the DFT code (1 atoms): 8 s on 8 vCPUs (AMD EPYC).", "r²SCAN+rVV10 relaxation of a clean slab (80 atoms): 405 s on 16 vCPUs (AMD EPYC).", "search for sites and paths on the learned potential PET-MAD-S v1.6.0 (81 atoms): 506 s on 8 vCPUs (AMD EPYC).", "r²SCAN+rVV10 single points that steer the search in the DFT code, 11 runs (81 atoms): 155 to 338 s each on 16 vCPUs (AMD EPYC, Intel Xeon).", "search for sites and paths on the learned potential PET-OMat-S v1.0.0, corrected to the DFT points so far, 11 runs (81 atoms): 147 to 500 s each on 8 vCPUs (AMD EPYC, Intel Xeon).", "r²SCAN+rVV10 points that settle a minimum, and its search for lower states, in the DFT code, 4 runs (81 atoms): 520 to 1,602 s each on 16 vCPUs (Intel Xeon).", "r²SCAN+rVV10 points that settle a saddle, and its search for lower states, in the DFT code, 6 runs (81 atoms): 678 to 1,893 s each on 16 vCPUs (AMD EPYC, Intel Xeon).", "r²SCAN+rVV10 single point of a clean slab, with the search for lower states, in the DFT code (80 atoms): 380 s on 16 vCPUs (AMD EPYC).", "r²SCAN+rVV10 states of a free atom in the DFT code (1 atoms): 49 s on 8 vCPUs (AMD EPYC).", "r²SCAN+rVV10 single points for the adatom's vibrations in the DFT code, 6 runs (81 atoms): 989 to 2,598 s each on 16 vCPUs (AMD EPYC 9755, Intel Xeon, Intel Xeon 6975P-C).", "PBEsol relaxation of a bulk metal in the DFT code (1 atoms): 7 s on 8 vCPUs (AMD EPYC).", "PBEsol relaxation of a clean slab, 2 runs (80 atoms): 28 to 211 s each on 16 vCPUs (AMD EPYC).", "PBEsol single point of a clean slab, with the search for lower states, in the DFT code (80 atoms): 246 s on 16 vCPUs (AMD EPYC).", "PBEsol states of a free atom in the DFT code (1 atoms): 16 s on 8 vCPUs (AMD EPYC).", "PBEsol points that settle a minimum, and its search for lower states, in the DFT code, 4 runs (81 atoms): 471 to 1,034 s each on 16 vCPUs (AMD EPYC, Intel Xeon).", "PBEsol points that settle a saddle, and its search for lower states, in the DFT code, 5 runs (81 atoms): 395 to 1,122 s each on 16 vCPUs (AMD EPYC, Intel Xeon).", "PBEsol single points that steer the search in the DFT code, 2 runs (81 atoms): 232 to 279 s each on 16 vCPUs (Intel Xeon).", "RPBE relaxation of a bulk metal in the DFT code (1 atoms): 6 s on 8 vCPUs (AMD EPYC).", "RPBE relaxation of a clean slab, 2 runs (80 atoms): 34 to 251 s each on 16 vCPUs (AMD EPYC).", "RPBE single point of a clean slab, with the search for lower states, in the DFT code (80 atoms): 239 s on 16 vCPUs (AMD EPYC).", "RPBE states of a free atom in the DFT code (1 atoms): 17 s on 8 vCPUs (AMD EPYC).", "RPBE points that settle a minimum, and its search for lower states, in the DFT code, 4 runs (81 atoms): 404 to 1,110 s each on 16 vCPUs (AMD EPYC, Intel Xeon).", "RPBE points that settle a saddle, and its search for lower states, in the DFT code, 5 runs (81 atoms): 575 to 1,494 s each on 16 vCPUs (AMD EPYC, Intel Xeon).", "RPBE single points that steer the search in the DFT code (81 atoms): 174 s on 16 vCPUs (AMD EPYC)."]}